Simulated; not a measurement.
{"formula": "Fe4Ni15Zn", "space_group": "P4/mmm", "property": "magnetic ground state among collinear orders", "method": {"name": "r²SCAN", "program": "dft", "known_error": "On metals of V to Ni other than oxides and halides in our tests, it told rightly whether a magnet has a net moment or is an antiferromagnet in 82 of 96, made strong magnets' net moments 14% too large on average, and gave moments to 13 of 22 that have no magnetic order. Its competing phases and elements may have used any of our builds. Put on one zero, their energies agreed within 0.13 meV per atom in nine of ten, but about one magnetic run in fifty ended in another state."}, "notes": ["The moments are spins alone, and a site's is that within a sphere whose radius is about 0.4 of its atom's shortest bond.", "A label such as Fe1 counts that element's sites, in the structure's order.", "Moments that are too large can reverse the polarisation's sign, as they do in iron.", "In our tests r²SCAN made most magnetic metals' net moments too large, a few by over half. A weak moment can be several times too large, and even a large one may not be real."], "caution": "Some of these results are doubtful; see the notes after them.", "values": {"magnetic_order": "ferromagnetic", "kind_of_order_is_decided_in_this_method": true, "net_moment_μB_per_formula_unit": 22.32, "magnetisation_T": 1.2, "site_moments_μB": {"Fe1": 3.15, "Fe2": 3.18, "Ni1": 0.52, "Ni2": 0.81, "Ni3": 0.77, "Ni4": 0.81, "Ni5": 0.67, "Ni6": 0.81, "Zn": -0.05}, "spin_polarisation_at_fermi_level_percent": -44, "list_of_orders": [{"order": "parallel spins", "energy_meV_per_magnetic_atom": 0}, {"order": "spins opposed in none of the Fe2–Fe2 pairs at 3.52 Å, none of the Fe1–Fe1 pairs at 3.52 Å, none of the Fe1–Fe2 pairs at 3.52 Å and all of the Fe1–Fe1 pairs at 6.98 Å", "energy_meV_per_magnetic_atom": 9.4}, {"order": "spins opposed in 1/5 of the Fe2–Fe2 pairs at 3.52 Å, none of the Fe1–Fe1 pairs at 3.52 Å, none of the Fe1–Fe2 pairs at 3.52 Å and none of the Fe1–Fe1 pairs at 6.98 Å", "energy_meV_per_magnetic_atom": 27}, {"order": "spins opposed in all of the Fe2–Fe2 pairs at 3.52 Å, all of the Fe1–Fe1 pairs at 3.52 Å, none of the Fe1–Fe2 pairs at 3.52 Å and none of the Fe1–Fe1 pairs at 6.98 Å", "energy_meV_per_magnetic_atom": 111}]}, "structure": {"cell": {"a": 3.519, "c": 17.544}, "sites": [["Fe", "2g", 0, 0, 0.199], ["Fe", "2g", 0, 0, 0.3998], ["Ni", "1c", 0.5, 0.5, 0], ["Ni", "2e", 0, 0.5, 0.5], ["Ni", "2h", 0.5, 0.5, 0.2013], ["Ni", "2h", 0.5, 0.5, 0.4003], ["Ni", "4i", 0, 0.5, 0.102], ["Ni", "4i", 0, 0.5, 0.3004], ["Zn", "1a", 0, 0, 0]], "relaxed_in": "r²SCAN", "starting_structure": "a calculated one from the Alexandria database"}, "ground_state": {"method": "r²SCAN", "program": "dft", "energy_above_hull_meV_per_atom": 0}, "notes_on_the_results": {"notes": ["By their coarse meshes of k-points, the list's energies can be several meV off.", "The polarisation is averaged over about 0.1 eV, and is negative since it favours the minority spin.", "This is the lowest state found from 27 collinear starts. The list's distances and energies, per Fe or Ni atom, are from rougher runs with fewer k-points, on the structure relaxed from parallel spins. With the two compared states relaxed and with the full k-points, the best other state lies 8.3 meV per Fe or Ni atom higher. The list leaves out further states, from +36 up."]}}